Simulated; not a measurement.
{"title": "Self-diffusion of Si in C49 TiSi₂, by Si vacancies", "series": ["Guests in C49 TiSi₂, on the Si site"], "method": "Plane-wave PAW DFT in our DFT code, in a neutral periodic cell of the ideal crystal, of fixed size, at 0 K, with no zero-point energy or spin–orbit coupling. The learned potential PET-OMat-S 1.0 proposed starting structures, and gives none of the values. r²SCAN relaxed them with quicker settings: a 2×2×2 k-mesh, a smearing of 0.2 eV, coarser grids, larger cores for a host's late metals, and plane waves that fade out around 390 eV. r²SCAN's energies are single points at those structures, on a 5×5×5 mesh (interpolated from a coarser one) with that cutoff at 390 eV and a search for lower electronic and magnetic states, and are extrapolated from a smearing of 0.1 eV to none. PBEsol, RPBE and optB86b-vdW gave single points on the coarse mesh, with spin only where r²SCAN has moments and with those structures stretched to each one's own lattice, and take r²SCAN's correction for the mesh.", "search": "The potential found 28 forms and tried 66 paths between them. r²SCAN then made 19 relaxations, screened the saddles that could matter by single points, and made 7 climbing-image elastic bands, from bent starts. No saddle's vibrations were calculated. The search allows one vacancy, within 4.8 Å of the guest, and at most one host atom on a wrong site, so it leaves out clusters of vacancies. This is diffusion through the perfect lattice, while in a real film grain boundaries are often much faster.", "definitions": "The guest is one marked atom of the host's. The migration barrier is the highest saddle of the lowest path found on which the guest can travel without end, over the defect's lowest form. The activation energy also has the cost of making the vacancy. A removed host atom goes to a reservoir at either of two limits. Each is where the host meets that pure element (hexagonal close-packed Ti; diamond-cubic Si) or, if that comes first, where the other element's vacancies cost nothing. Each method has its own limits, which are named as in r²SCAN. These are outer bounds, which ignore antisites, the host's other compounds and any that the guest would form. A relaxation volume is by how much the defect would swell the crystal at a fixed shape (which the bulk modulus also assumes), and directions are on the conventional cell's three axes.", "known_errors": "Against measurements, the main method's activation energies with equilibrium vacancies, taken at a pure element's chemical potential or midway between the two and not at these records' narrower limits, were 51% off on average (2.25 eV, and at worst 101% too high, for Mo in MoSi₂) for 10 cases in TiC, ZrC, NbC, NiAl, MoSi₂, TiSi₂, CoSi₂ and TiN, and 9 were too high. That misses our mark for the values. The other functionals erred alike. The cell's size and the search's limits explain a part. The rest, which wasn't tested, is probably that real samples are off stoichiometry, and diffuse by clusters of defects or along boundaries. So diffusion in a real film may be many decades faster. The barrier wasn't checked apart from the other terms. In tests, a final mesh 1.6 times as dense moved 9 barriers by 0.01 eV on average (0.4% of their size, and 0.03 eV at most), and 21 vacancies' formation energies by 0.03 eV on average (1.4% of their size, and 0.13 eV at most). Cells of twice the size moved 14 barriers by 0.09 eV on average (3.0% of their size, and 0.39 eV at most), and 12 vacancies' formation energies by 0.07 eV on average (2.3% of their size, and 0.29 eV at most). VASP in our DFT code's place moved 7 barriers by 0.01 eV on average (0.3% of their size, and 0.02 eV at most), and 4 vacancies' formation energies by 0.01 eV on average (0.3% of their size, and 0.02 eV at most). The search can miss a lower path or form. Of 53 routes that a test searched again, twice as hard and with other potentials, 4 ended with a saddle or a resting form over 0.1 eV lower, and 2 with one that much higher, by up to 23% of the barrier. ", "host": {"name": "C49 TiSi₂", "structure": "ZrSi₂ type (C49)", "space_group": "Cmcm (63)", "r²SCAN lattice constants, Å": [3.527, 13.514, 3.565], "r²SCAN bulk modulus, GPa": 139, "supercell": "120 sites, at least 13.2 Å from their images", "formation energy, eV per atom": {"r²SCAN": -0.55, "PBEsol": -0.67, "RPBE": -0.52, "optB86b-vdW": -0.57}, "r²SCAN mean Bader charges, e": {"Ti": 1.25, "Si": -0.62}, "r²SCAN chemical potentials, in eV from the pure elements'": {"Ti-rich (where Si vacancies cost nothing)": {"Ti": -0.25, "Si": -0.71}, "Si-rich": {"Ti": -1.66, "Si": 0.0}}}, "values": {"migration barrier, eV": {"r²SCAN": 0.95, "PBEsol": 0.71, "RPBE": 0.79, "optB86b-vdW": 0.71}, "vacancy's formation energy, eV": {"against pure Si": {"r²SCAN": 0.71, "PBEsol": 1.14, "RPBE": 0.69, "optB86b-vdW": 0.88}, "Ti-rich (where Si vacancies cost nothing)": {"r²SCAN": 0.0, "PBEsol": 0.14, "RPBE": 0.0, "optB86b-vdW": 0.03}, "Si-rich": {"r²SCAN": 0.71, "PBEsol": 1.14, "RPBE": 0.69, "optB86b-vdW": 0.88}}, "activation energy with equilibrium vacancies, eV": {"Ti-rich (where Si vacancies cost nothing)": {"r²SCAN": 0.95, "PBEsol": 0.85, "RPBE": 0.79, "optB86b-vdW": 0.74}, "Si-rich": {"r²SCAN": 1.65, "PBEsol": 1.85, "RPBE": 1.47, "optB86b-vdW": 1.59}}, "directions": "That barrier is for travel within the (0 1 0) plane or any equivalent. A vacancy that goes further than 4.8 Å from the guest wasn't tried, and might open more directions at that barrier.", "migration barrier in all three dimensions (an upper bound), eV": {"r²SCAN": 1.78, "PBEsol": 1.7, "RPBE": 1.63, "optB86b-vdW": 1.65}, "agreement": "r²SCAN, PBEsol, RPBE and optB86b-vdW put the migration barrier from 0.71 to 0.95 eV, a spread of 25% of r²SCAN's value."}, "rates": {"about": "Each is log₁₀ of a rate in s⁻¹, as ν exp(−E/kT) with that functional's energy. ν is 4.5 THz, the frequency in a sine-shaped well of the limiting hop's r²SCAN height, length and mass. That leaves out the entropy and the number of equivalent hops, which can add two or more decades, and an error of 0.1 eV is 0.75 decades at 400 °C.", "one vacancy's passages over the highest saddle": {"100 °C": {"r²SCAN": -0.1, "PBEsol": 3.1, "RPBE": 2.0, "optB86b-vdW": 3.1}, "400 °C": {"r²SCAN": 5.6, "PBEsol": 7.3, "RPBE": 6.8, "optB86b-vdW": 7.4}, "800 °C": {"r²SCAN": 8.2, "PBEsol": 9.3, "RPBE": 9.0, "optB86b-vdW": 9.3}}}, "the lowest form, in r²SCAN": {"form": "The guest is on a site of Si, 0.06 Å from its centre. Empty site: Si (3.1 Å from the guest).", "guest's nearest atoms' distances, Å": {"Si": [2.48, 2.48, 2.52, 2.52, 3.07, 3.19, 3.19], "Ti": [2.65, 2.65, 2.69, 2.72]}, "guest's Bader charge, e": -0.49, "guest's Bader volume, Å³": 16.7, "guest's moment, μB": 0.0, "relaxation volume, Å³": -3.3, "atoms around the guest (x y z from it, Å)": "Si -1.74 0.02 -1.76; Si -1.74 0.02 1.76; Si 1.79 0.06 -1.78; Si 1.79 0.06 1.78; Ti 0.05 -1.93 -1.82; Ti 0.05 -1.93 1.82; Ti -1.74 2.05 0.00; Ti 1.79 2.04 0.00; Si 1.74 -2.53 0.00; Si 0.02 2.64 1.78; Si 0.02 2.64 -1.78; Si -3.48 0.00 0.00"}, "the highest saddle, in r²SCAN": {"on a hop in which": "the guest moves 2.29 Å", "guest's nearest atoms' distances, Å": {"Ti": [2.45, 2.45], "Si": [2.71, 2.73, 2.74, 2.76, 2.76, 2.78]}, "guest's Bader charge, e": -0.29, "guest's Bader volume, Å³": 17.8, "guest's moment, μB": 0.0, "relaxation volume, Å³": -4.9, "atoms around the guest (x y z from it, Å)": "Ti -0.94 -2.06 0.95; Ti 0.92 2.08 -0.93; Si 2.58 0.02 -0.81; Si -2.60 0.00 0.83; Si 0.81 0.03 -2.61; Si 0.83 -2.49 -0.86; Si -0.83 -0.01 2.63; Si -0.85 2.50 0.88; Ti 2.66 -2.00 0.90; Ti -0.89 -2.00 -2.69; Ti -2.69 2.03 -0.87; Ti 0.87 2.02 2.71"}, "path": {"about": "Energies here are r²SCAN's with the quicker settings, over form A, which is the lowest with the final ones. These hops can be repeated without end, and each round advances the guest by 1.78 Å along [0 0 1] on average.", "forms": {"A": {"energy, eV": 0.0, "form": "The guest is on a site of Si, 0.06 Å from its centre. Empty site: Si (3.1 Å from the guest)."}, "B": {"energy, eV": 0.29, "form": "The guest is on a site of Si, 0.11 Å from its centre. Empty site: Si (2.4 Å from the guest)."}, "C": {"energy, eV": 0.29, "form": "The guest is on a site of Si, 0.02 Å from its centre. Empty site: Si (3.5 Å from the guest)."}}, "hops": [{"from": "B", "to": "C", "in which": "an atom of Si moves 2.29 Å", "top, eV": 0.92}, {"from": "C", "to": "B", "in which": "an atom of Si moves 2.29 Å", "top, eV": 0.92}, {"from": "B", "to": "B", "in which": "the guest moves 2.29 Å", "top, eV": 0.92}]}, "run_times": ["r²SCAN relaxation of the perfect supercell, in our DFT code (120 atoms): 64 s on 16 vCPUs (AMD EPYC).", "r²SCAN single points at the full cutoff, on the fine mesh with a search for lower electronic states, and on the coarse mesh, in our DFT code, 9 runs (119 to 120 atoms): 25 to 39 s each on one H100.", "single points in PBEsol, RPBE, optB86b-vdW, in our DFT code, 3 runs (119 to 120 atoms): 9 to 33 s each on one H100.", "relaxations of a reference crystal or molecule in each functional, in our DFT code, 6 runs (2 to 8 atoms): 5 to 69 s each on 8 vCPUs (AMD EPYC).", "a search for forms and paths with the learned potential PET-OMat-S 1.0, which only proposes structures (119 atoms): 239 s on 8 vCPUs (Intel Xeon).", "a stretch of the search for the lowest path, which is many r²SCAN relaxations and elastic bands, in our DFT code (119 atoms): 167 s on one H100.", "a search for single sites' forms with the learned potential PET-OMat-S 1.0, which only proposes structures (119 atoms): 196 s on 4 vCPUs (Intel Xeon).", "r²SCAN relaxations of one site, in our DFT code (119 atoms): 323 s on 8 vCPUs (AMD EPYC)."]}